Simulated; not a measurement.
{"formula": "GdInTe2", "space_group": "R-3m", "property": "effective masses", "method": {"name": "r²SCAN+rVV10 without spin–orbit coupling or phonons, as the bare bands' conductivity masses, averaged over each edge's carriers at 300 K", "program": "The DFT code and BoltzTraP2 26.3.1", "known_error": "We have no test on magnets, whose masses depend strongly on the functional."}, "notes": ["A carrier's mass is the harmonic mean over directions.", "The distance to the next band is the least at one k-point, among the states within 0.1 eV of the edge.", "The masses are averaged over magnetic domains.", "Spin–orbit coupling on its heavy atoms can change the masses markedly.", "The moments are held in their order, which a real crystal may have lost at 300 K. Another order, even of nearly the same energy, can halve or double a heavy mass.", "The remaining notes are on the crystal's structure and ground state.", "The ground state's two gaps alone don't show whether spin–orbit coupling has inverted the bands.", "r²SCAN+rVV10 can choose the wrong magnetic order, or give one to a crystal that really has none."], "caution": "The crystal's structure or ground state is in some doubt; see the notes after the results.", "structure": {"cell": {"a": 4.406, "c": 24.065}, "sites": [["Gd", "3a", 0, 0, 0], ["In", "3b", 0, 0, 0.5], ["Te", "6c", 0, 0, 0.2589]], "relaxed_in": "r²SCAN+rVV10", "starting_structure": "a calculated one from the Alexandria database"}, "values": {"electron_mass_mₑ": 0.66, "electron_masses_by_direction_mₑ": {"in the ab plane": 0.46, "along c": 4.2}, "electron_density_of_states_mass_mₑ": 1.7, "effective_density_of_conduction_states_at_300_K_per_cm3": 5.4e+19, "distance_to_the_next_conduction_band_of_its_spin_eV": 0.07, "hole_mass_mₑ": 0.24, "hole_masses_by_direction_mₑ": {"in the ab plane": 0.29, "along c": 0.18}, "hole_density_of_states_mass_mₑ": 0.24, "effective_density_of_valence_states_at_300_K_per_cm3": 3e+18, "distance_to_the_next_valence_band_of_its_spin_eV": 1.49}, "ground_state": {"method": "r²SCAN+rVV10", "program": "dft", "energy_above_hull_meV_per_atom": 20, "magnetic_order": "antiferromagnetic"}, "notes_on_the_results": {"notes": ["The magnetic cell is twice as large as the crystal's primitive cell. That folds the bands, so the next band can be the same one, brought from another wavevector.", "The remaining notes are on the crystal's structure and ground state.", "In r²SCAN+rVV10, a gap as narrow as this crystal's is often half the real one, or less."]}, "run_times": {"this_property": ["r²SCAN+rVV10 single point with band energies, 6 runs (8 atoms, 1,024 k-points, spin-polarised): from 36 s (bands at 257 k-points) to 94 s (bands at 284 k-points) on 16 vCPUs, summing to 6.2 min.", "BoltzTraP2, band interpolation and Boltzmann transport (8 atoms, 20 bands, 644 irreducible k-points): 44 s on 4 vCPUs (AMD EPYC).", "Together these used 1.7 vCPU-hours."]}}